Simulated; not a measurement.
{"subject": "Segregation of Cu in place of Si to the coincidence interface of Si-terminated CoSi2(111) with Si-terminated 3C-SiC(111)", "series": ["Guests in place of Si at the coincidence interface of Si-terminated CoSi2(111) with Si-terminated 3C-SiC(111), in which the guest changes", "Cu in place of Si at the interfaces of CoSi2 (fluorite), in which the other material or the faces that meet changes"], "method": "Plane-wave PAW r²SCAN, at a cutoff of 510 eV, with no spin–orbit coupling, zero-point energy or entropy. The periodic cell has 212 sites and one guest for every 1.10 nm² of the interface, 11.3 Å from its images. Its size is fixed, and its second interface, whose atoms are held, is 12.5 Å away across the CoSi2. The learned potential PET-MAD proposed forms at the interface from 60 starts. r²SCAN relaxed 7 of those forms, mostly the likeliest to be lowest. The perfect crystal, in a cell of 96 sites, was searched likewise. Throughout, the perfect crystal included, the guest replaces one Si atom. It may prefer another sort of site, which isn't compared here. A guest beside a vacancy wasn't tried, and a large one may lie lower there. Nor was it tried on the sites of the SiC or inside that, where it may lie lower. Relaxations ran to 0.015 eV/Å, looser than the program's default, on 4 k-points with a Gaussian smearing of 0.25 eV. Each energy is a single point on 25 k-points, at a smearing of 0.15 eV, with a search for lower electronic states, extrapolated to no smearing. In those the program solves a few k-points and interpolates to the rest, which isn't its default, and the search's trials take a coarser mesh. The other cells' meshes are about as dense. The other methods are such single points on r²SCAN's lowest structures, scaled to their own volume of CoSi2: PBEsol (390 eV, lengths × 0.9993) and RPBE (390 eV, lengths × 1.0144). Neighbours are an element's atoms up to 1.25 times as far as its nearest. A segregation energy is a form's energy less that of the guest's lowest form in the perfect crystal, so a negative one means that the interface binds it. Whether the guest would dissolve or precipitate isn't tested.", "known_errors": "In our tests on 6 cases at interfaces, twice the area moved the lowest segregation energy by 0.04 eV on average (8% of the mean size, and at most 0.11 eV), and the change in the work of separation by 0.07 eV on average (8% of the mean size, and at most 0.18 eV). Harder searches on other potentials found a form over 0.05 eV lower, in the bulk or at the interface, in none of 20 random cases, and on the faces in 4 of 20. None of those tests had a compound wire or SiO2. ", "lab_check": "Too few measurements could be compared to pass or fail our segregation energies at interfaces. Against the only one, a loosely measured enthalpy at Al's interface with Al₂O₃, r²SCAN bound the guest too weakly, by 57% of the measured size.", "clean_interface": {"method": "r²SCAN", "surface_cells_of_wire_and_partner": [9, 13], "angle_between_their_shortest_lattice_vectors_deg": 13.9, "wire_strain_percent": 0, "partner_principal_strains_percent": [1.5, 1.5], "wire_thickness_A": 12.5, "partner_thickness_A": 10.2, "wire_atoms_in_a_full_layer": 27, "wire_atoms_added_at_the_interface": 0, "wires_outer_layers": [{"atoms": 27, "spacing_from_the_partners_first_layer_A": 2.81}], "pairs_across_the_interface": {"Co-C": {"shortest_A": 3.48}, "Co-Si": {"shortest_A": 2.53, "within_2.84_A": {"pairs_per_nm2": 5.4, "mean_A": 2.58}}, "Si-C": {"shortest_A": 2.94}, "Si-Si": {"shortest_A": 2.36, "within_2.66_A": {"pairs_per_nm2": 8.2, "mean_A": 2.46}}}, "a_layer_of_the_wire": "It has 3 planes, over which its values are means. The outermost plane is 2.18 Å from the partner's first layer.", "work_of_separation_J_m2": 2.98, "work_of_parting_one_layer_within_the_wire_J_m2": 3.09, "found_by": "learned potentials' searches over translations and the number of the wire's formula units, with the lowest forms relaxed in r²SCAN. The orientation and termination were chosen, and the interface was kept sharp."}, "in_the_perfect_crystal": [{"form": "in place of Si", "r²SCAN": {"site_without_the_guest": {"neighbours": "4 Co at a mean 2.30 Å and 6 Si at a mean 2.66 Å", "Voronoi_volume_A3": 13.5}, "guest_to_neighbours_A": {"Co": [2.33, 2.33, 2.33, 2.33], "Si": [2.67, 2.67, 2.67, 2.67, 2.67, 2.67]}, "guest_Voronoi_volume_A3": 13.8, "largest_move_of_the_host_A": 0.03, "guest_Bader_charge_e": 0.09}}], "at_the_interface": [{"form": "in place of Si, 2.3 Å from the plane", "such_places_per_nm2": 0.91, "r²SCAN": {"site_without_the_guest": {"neighbours": "4 Co at a mean 2.35 Å and 6 Si at a mean 2.64 Å", "Voronoi_volume_A3": 13.4}, "guest_to_neighbours_A": {"Co": [2.43, 2.43, 2.43, 2.45], "Si": [2.55, 2.55, 2.55, 2.67, 2.68, 2.68]}, "guest_Voronoi_volume_A3": 13.6, "largest_move_of_the_host_A": 0.09, "guest_Bader_charge_e": 0.08, "segregation_energy_eV": -0.41}}, {"form": "in place of Si, 0.5 Å from the plane", "such_places_per_nm2": 2.72, "r²SCAN": {"site_without_the_guest": {"neighbours": "3 Co at a mean 2.25 Å, 4 Si at a mean 2.55 Å and 2 C at a mean 3.29 Å", "Voronoi_volume_A3": 13.8}, "guest_off_that_site_A": 0.74, "guest_to_neighbours_A": {"C": [2.29], "Si": [2.32, 2.44, 2.63, 2.72], "Co": [2.34, 2.42, 2.42]}, "guest_Voronoi_volume_A3": 13.3, "largest_move_of_the_host_A": 0.47, "guest_Bader_charge_e": -0.12, "segregation_energy_eV": -0.31}}, {"form": "in place of Si, 2.5 Å from the plane", "such_places_per_nm2": 2.72, "r²SCAN": {"site_without_the_guest": {"neighbours": "4 Co at a mean 2.32 Å and 6 Si at a mean 2.61 Å", "Voronoi_volume_A3": 13.0}, "guest_to_neighbours_A": {"Co": [2.36, 2.38, 2.47, 2.47], "Si": [2.42, 2.45, 2.45, 2.53, 2.69, 2.92]}, "guest_Voronoi_volume_A3": 13.1, "largest_move_of_the_host_A": 0.17, "guest_Bader_charge_e": -0.01, "segregation_energy_eV": -0.15}}, {"form": "in place of Si, 2.5 Å from the plane", "such_places_per_nm2": 2.72, "r²SCAN": {"site_without_the_guest": {"neighbours": "4 Co at a mean 2.33 Å and 6 Si at a mean 2.60 Å", "Voronoi_volume_A3": 13.0}, "guest_to_neighbours_A": {"Co": [2.37, 2.38, 2.39, 2.52], "Si": [2.39, 2.44, 2.45, 2.6, 2.69, 2.89]}, "guest_Voronoi_volume_A3": 13.1, "largest_move_of_the_host_A": 0.19, "guest_Bader_charge_e": -0.02, "segregation_energy_eV": -0.08}}, {"form": "in place of Si, 2.5 Å from the plane", "such_places_per_nm2": 0.91, "r²SCAN": {"site_without_the_guest": {"neighbours": "4 Co at a mean 2.29 Å and 6 Si at a mean 2.60 Å", "Voronoi_volume_A3": 12.8}, "guest_to_neighbours_A": {"Si": [2.35, 2.41, 2.45, 2.52, 2.71, 2.72], "Co": [2.46, 2.54, 2.59, 2.79]}, "guest_Voronoi_volume_A3": 13.5, "largest_move_of_the_host_A": 0.82, "guest_Bader_charge_e": -0.05, "segregation_energy_eV": -0.08}}, {"form": "in place of Si, 2.5 Å from the plane (the tightest site)", "such_places_per_nm2": 0.91, "r²SCAN": {"site_without_the_guest": {"neighbours": "4 Co at a mean 2.31 Å and 6 Si at a mean 2.59 Å", "Voronoi_volume_A3": 12.8}, "guest_to_neighbours_A": {"Co": [2.31, 2.42, 2.42, 2.42], "Si": [2.53, 2.53, 2.53, 2.59, 2.59, 2.59]}, "guest_Voronoi_volume_A3": 13.0, "largest_move_of_the_host_A": 0.12, "guest_Bader_charge_e": 0.03, "segregation_energy_eV": -0.02}}, {"form": "in place of Si, 1.1 Å from the plane (the roomiest site)", "such_places_per_nm2": 2.72, "r²SCAN": {"site_without_the_guest": {"neighbours": "3 Co at a mean 2.28 Å and 4 Si at a mean 2.50 Å", "Voronoi_volume_A3": 14.6}, "guest_to_neighbours_A": {"Co": [2.28, 2.3, 2.34], "Si": [2.29, 2.55, 2.57, 2.6]}, "guest_Voronoi_volume_A3": 14.5, "largest_move_of_the_host_A": 0.15, "guest_Bader_charge_e": -0.16, "segregation_energy_eV": 0.06}}], "lowest_form": {"segregation_energy_eV": {"r²SCAN": -0.41, "PBEsol": -0.38, "RPBE": -0.36}, "agreement": "The methods agree on the sign. In r²SCAN, PBEsol and RPBE the interface binds the guest. They span 0.05 eV, or 12% of the largest."}, "cohesion": {"method": "The cell is parted between its two materials by 13 Å of vacuum, with a dipole correction, and relaxed. The change in the work of separation is the guest's energy on the faces less that in its lowest form at the interface (Rice and Wang's measure), so a positive one strengthens it and a negative one embrittles it. This is ideal brittle parting, with no plasticity, and it matters only as far as the guest gathers there. r²SCAN relaxed 7 of the potential's forms on the faces. The two materials stay joined at the cell's second interface.", "lab_check": "This sort missed its lab check, of the sign of a guest's effect on adhesion. With the guest in the lowest form that counted on either face, r²SCAN (in some cases r²SCAN+rVV10) had the right sign in 12 of 13 cases where it lowers a measured adhesion, and in 6 of 11 where it raises one (3 of 11 before we found values on oxides' faces unsound, and stopped counting them). With the guest kept on the wire's face those were 9 of 13 and 9 of 11. Most of the measurements are loose, and a bare face can be far more reactive than a real one.", "doubts": ["Some of these results are doubtful; see the notes after them."], "with_the_guest_on_the_face_of_the_wire": {"form": "0.4 Å beyond the outermost plane of the face of CoSi2, with one Si site left empty 1.9 Å away", "r²SCAN": {"site_without_the_guest": {"neighbours": "4 Co at a mean 2.31 Å and 6 Si at a mean 2.62 Å", "Voronoi_volume_A3": 13.3}, "guest_off_that_site_A": 1.91, "guest_to_neighbours_A": {"Si": [2.32, 2.32, 2.32], "Co": [2.43, 2.43, 2.43]}, "largest_move_of_the_host_A": 0.16, "guest_Bader_charge_e": -0.02, "change_in_work_function_eV": -0.2, "segregation_energy_eV": -0.7}, "change_in_work_of_separation_eV_per_guest": {"r²SCAN": -0.29, "PBEsol": -0.04, "RPBE": -0.22}, "at_this_coverage": {"r²SCAN": {"J_m2": -0.04, "percent_of_the_clean_work": -1.4}}, "agreement": "In r²SCAN and RPBE it lowers the work of this parting, which may not be the easiest. In PBEsol the value is within 0.05 eV of zero. They span 0.25 eV, or 86% of the largest."}, "with_the_guest_on_the_face_of_the_other_material": "No form there counted, so there's no value, though that parting may be the easier one.", "notes_on_the_results": {"doubts": ["In r²SCAN, PBEsol and RPBE, on the faces, the cell without the guest is magnetic, and the guest can change its moments."]}}, "structure": {"about": "The lowest form at the interface, relaxed in r²SCAN, in Å, from the guest outwards. The interface is normal to z.", "cell": [[11.276, 0.0, 0.0], [-5.638, 9.765, 0.0], [0.0, 0.0, 22.622]], "atoms": "Cu 0.00 0.00 0.00; Co 1.87 -1.30 0.86; Co 0.19 2.27 0.86; Co -2.06 -0.97 0.86; Co 0.00 0.00 -2.45; Si 2.02 0.97 1.21; Si -0.17 -2.23 1.22; Si -1.85 1.26 1.22; Si 1.84 -1.09 -1.60; Si 0.03 2.14 -1.60; Si -1.87 -1.05 -1.60; Si -0.01 0.00 3.59; Si 3.71 -0.08 -0.19; Si -1.93 -3.18 -0.19; Si -1.79 3.26 -0.19; Si 1.91 -3.32 -0.21; Si 1.92 3.32 -0.21; Si -3.84 0.01 -0.21; Si 1.87 1.06 -3.27; Si -0.03 -2.15 -3.27; Si -1.85 1.10 -3.27; Co -0.03 -4.32 0.41; Co 3.75 2.13 0.41; Co -3.72 2.19 0.41; C 0.45 -1.72 4.05; C 1.26 1.26 4.05; C -1.73 0.47 4.05; Co 3.75 -0.03 -2.45; Si 2.17 -2.14 3.29; Co -1.90 -3.23 -2.45; Co -1.85 3.26 -2.45; Si 0.76 2.95 3.29; Si -2.94 -0.81 3.29; Co 1.88 -3.25 -2.49; Co 1.87 3.26 -2.49; Co -3.76 0.00 -2.49; Si 3.75 -2.26 1.17; Si -3.84 -2.12 1.17; Si 0.08 4.38 1.17; Si 3.01 0.80 3.40; Si -0.82 -3.00 3.40; Si -2.20 2.21 3.40; Si -0.01 -4.34 -1.80; Si 3.77 2.16 -1.80; Si -3.76 2.18 -1.80; Si 0.00 0.00 -4.76; C 3.51 -0.95 3.96; C -2.58 -2.56 3.96; C -0.94 3.52 3.96; Si 3.74 -2.17 -3.26; Si 0.01 4.33 -3.26; Si -3.76 -2.16 -3.26; Co 5.55 -1.13 0.74; Si -5.61 1.13 1.12; Co 3.84 -4.39 0.74; Si -3.82 4.35 1.12; Si 5.63 -1.09 -1.68; Si 3.76 -4.34 -1.68; Co 1.93 0.97 -5.63; Co -0.13 -2.15 -5.63; Co -1.81 1.19 -5.63; Si 1.79 -3.22 -4.78; Si 1.89 3.16 -4.78; Si -3.69 0.06 -4.78; Si 3.79 0.03 -4.72; Si -1.87 -3.30 -4.72; Si -1.93 3.27 -4.72; C 2.57 -3.94 3.95; C 2.12 4.20 3.95; C -4.70 -0.26 3.95; Si 0.45 -1.75 5.94; Si 1.28 1.27 5.94; Si -1.75 0.48 5.94; C 4.32 2.02 4.02; C -0.42 -4.76 4.02; C -3.92 2.74 4.02; Si 5.26 -1.46 3.23; Si -5.22 1.49 3.41; Si 5.64 -3.25 -0.22; Si -5.64 3.26 -0.25; Si -3.75 4.34 -3.27; Si -5.65 1.07 -3.28; C 1.76 -0.48 6.51; C -1.30 -1.28 6.51; C -0.46 1.77 6.51; Si 1.77 -1.20 -6.42; Si 0.15 2.14 -6.42; Si -1.94 -0.93 -6.42; Si 3.49 -0.98 5.86; Si -2.61 -2.53 5.86; Si -0.90 3.52 5.86; Co 5.64 -3.25 -2.47; Si 4.27 -4.47 3.23; Co -5.64 3.26 -2.53; Co 3.74 -2.12 -5.59; Co -0.04 4.30 -5.58; Co -3.71 -2.18 -5.59; Si -4.33 4.51 3.41; C 0.88 -3.50 6.52; C 2.59 2.52 6.52; C -3.48 0.99 6.52; Si 2.60 -3.98 5.86; Si 2.14 4.25 5.86; Si -4.75 -0.27 5.86; C 5.63 -3.25 3.88; Si 4.33 2.01 5.91; Si -0.43 -4.75 5.91; Si -3.91 2.75 5.91; Si 3.74 2.14 -6.43; Si -0.02 -4.31 -6.43; Si -3.73 2.17 -6.43; Co -5.61 1.13 -5.61; Si 5.63 -3.25 -4.73; C 3.91 -2.74 6.47; C 0.41 4.77 6.47; C -4.34 -2.02 6.47; Co -3.81 4.35 -5.61; C 4.78 0.26 6.50; C -2.18 -4.27 6.50; C -2.62 4.02 6.50; Si -5.64 3.26 -4.80; Si 2.00 0.78 -7.90; Si -0.33 -2.12 -7.90; Si -1.68 1.35 -7.90; Si 3.71 -4.30 -6.05; Si 5.69 -1.06 -6.05; Si 1.75 -0.48 8.39; Si -1.30 -1.28 8.39; Si -0.47 1.76 8.39; Co 7.52 -4.24 0.74; Si -7.49 4.29 1.11; Si 5.63 -3.25 5.80; Si 7.52 -4.33 -1.68; Si 7.37 -3.83 3.23; C 0.00 0.00 8.93; Si 3.55 -2.34 -7.86; Si 0.25 4.25 -7.86; Si -3.81 -1.90 -7.86; Si -7.38 3.77 3.41; Co 1.56 -1.55 -8.82; Co 0.55 2.13 -8.82; Co -2.13 -0.58 -8.82; Si 0.90 -3.50 8.41; Si 2.57 2.53 8.41; Si -3.48 0.97 8.41; C -5.64 3.26 6.52; Si -7.53 4.35 -3.28; Si 0.00 0.00 -9.38; C 2.19 -2.22 9.00; C 0.82 3.01 9.00; C -3.03 -0.79 9.00; C 3.02 0.80 9.04; C -0.83 -3.01 9.04; C -2.20 2.22 9.04; Si 3.91 -2.74 8.38; Si 0.41 4.77 8.38; Si -4.34 -2.02 8.38; Si 4.76 0.26 8.40; Si -2.16 -4.25 8.40; Si -2.60 4.00 8.40; Si -3.84 4.28 -7.88; Si -5.66 1.19 -7.88; Co 3.72 2.08 -8.86; Co -0.07 -4.26 -8.86; Co -3.66 2.19 -8.86; Co 5.39 -1.12 -8.20; Si 3.61 -0.40 -9.32; Si -2.16 -2.92 -9.32; Si -1.46 3.33 -9.32; Co 3.90 -4.53 -8.20; Si 2.20 -3.67 -9.37; Si 2.07 3.75 -9.37; Si -4.28 -0.07 -9.37; Co -7.50 4.30 -5.61; C 5.21 -1.50 9.01; C -5.22 1.50 9.02; Si 7.50 -4.40 -6.05; Si -5.64 3.26 8.40; Si 0.00 0.00 10.78; C 4.33 -4.49 9.01; C -4.33 4.50 9.02; Si 5.63 -3.25 -9.14; C 0.51 -1.65 -11.10; C 1.17 1.27 -11.10; C -1.69 0.39 -11.10; Si 2.19 -2.15 10.91; Si 0.76 2.98 10.91; Si -2.96 -0.82 10.91; Si 2.99 0.85 10.96; Si -0.76 -3.02 10.96; Si -2.24 2.17 10.96; Si -5.64 3.26 -9.49; Si -7.43 4.31 -7.88; C 3.52 -0.88 -11.14; C -2.53 -2.61 -11.14; C -1.00 3.50 -11.14; Co 7.61 -4.11 -8.20; C 4.34 2.08 -11.04; C -0.38 -4.80 -11.04; C -3.97 2.73 -11.04; C 2.57 -3.94 -11.17; C 2.12 4.20 -11.17; C -4.70 -0.26 -11.17; Si -5.22 1.49 10.90; Si 5.23 -1.48 10.92; C 7.36 -3.76 9.01; C -7.37 3.77 9.02; Si -4.32 4.50 10.90; Si 4.30 -4.48 10.92; C 5.63 -3.25 -11.06; Si -7.38 3.78 10.90; Si 7.37 -3.79 10.92"}, "run_times": ["relaxations with the learned potential PET-MAD, which propose the guest's sites, 3 runs (96 to 212 atoms): 56 to 522 s each on 16 vCPUs (AMD EPYC, Intel Xeon).", "r²SCAN relaxation, 14 runs (96 to 212 atoms): 70 to 1,188 s each on 8 vCPUs (AMD EPYC, AMD EPYC 9755, Intel Xeon).", "r²SCAN single point, with a search for lower electronic states, in the DFT code, 2 runs (96 atoms): 477 to 558 s each on 8 vCPUs (AMD EPYC).", "PBEsol stresses of the perfect crystal, for its lattice, in the DFT code (3 atoms): 6 s on 16 vCPUs (AMD EPYC).", "PBEsol single point, with a search for lower electronic states, in the DFT code, 2 runs (96 atoms): 176 to 271 s each on 8 vCPUs (AMD EPYC).", "RPBE stresses of the perfect crystal, for its lattice, in the DFT code (3 atoms): 6 s on 16 vCPUs (AMD EPYC).", "RPBE single point, with a search for lower electronic states, in the DFT code, 2 runs (96 atoms): 163 to 265 s each on 8 vCPUs (AMD EPYC).", "r²SCAN single point, with a search for lower electronic states, in the DFT code, 8 runs (212 atoms): 669 to 1,418 s each on 16 vCPUs (AMD EPYC, Intel Xeon).", "PBEsol single point, with a search for lower electronic states, in the DFT code, 2 runs (212 atoms): 337 to 490 s each on 16 vCPUs (AMD EPYC, Intel Xeon).", "RPBE single point, with a search for lower electronic states, in the DFT code, 2 runs (212 atoms): 403 to 885 s each on 16 vCPUs (AMD EPYC, Intel Xeon).", "r²SCAN relaxation, 7 runs (212 atoms): 562 to 1,407 s each on 16 vCPUs (AMD EPYC, Intel Xeon).", "r²SCAN relaxation, 4 runs (212 atoms): 18 to 48 s each on one H100.", "r²SCAN single point, with a search for lower electronic states, in the DFT code, 2 runs (212 atoms): 37 to 103 s each on one H200.", "r²SCAN relaxation (212 atoms): 20 s on one H200.", "r²SCAN single point, with a search for lower electronic states, in the DFT code, 4 runs (212 atoms): 48 to 53 s each on one H100.", "PBEsol single point, with a search for lower electronic states, in the DFT code, 2 runs (212 atoms): 25 to 26 s each on one H100.", "PBEsol single point, with a search for lower electronic states, in the DFT code (212 atoms): 22 s on one H200.", "RPBE single point, with a search for lower electronic states, in the DFT code, 2 runs (212 atoms): 25 to 30 s each on one H100.", "RPBE single point, with a search for lower electronic states, in the DFT code (212 atoms): 21 s on one H200."]}